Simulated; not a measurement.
{"what": "The passage of one Cl atom through graphene with no defect.", "series": ["Non-metal atoms through graphene with no defect (the atom changes)", "Cl atoms through openings in graphene (the opening changes)", "Cl atoms through sheets with no defect (the sheet changes)"], "method": "Plane-wave PAW DFT in VASP 6.6.1, with Gaussian smearing of 0.05 eV, and a correction of the energy for the cell's dipole. Structures, and every value that names no other method, are from r²SCAN+rVV10 on a shifted 2×2 k-mesh, at its own lattice constant. Structures, paths and vibrations are on quicker settings (450 eV, coarser grids and softer datasets), and the values under energies are single points at 500 eV. At each minimum and top the next lower total moment was tried too. So was the next higher, if the free guest and the empty sheet have that much, if moments were opposed, or if the gap for turning a spin was under 1.2 eV. Where a low-lying state had two or more unpaired electrons on separate atoms, one start with those opposed was tried as well. The values of HSE06+D3(BJ), rev-vdW-DF2, RPBE+D3(0) are single points at those structures, from r²SCAN+rVV10's lowest spin state and any of another total within 0.4 eV, and not their own minima or saddles. D3 is added by the library dftd3, with no three-body term. Each value under energies includes the change that r²SCAN+rVV10 gave on a shifted 4×4 k-mesh. The periodic cell is neutral, with one guest, and the sheet free-standing, with no substrate or field. Spin is collinear, with no spin–orbit coupling. Energies are static, with no zero-point or thermal terms, except where they say so.", "search": "The learned potential PET-MAD-S 1.6 proposed the structures: it dropped the atom on up to ten spots of each face (or of one, where they're alike) and put it at 16 random places in the sheet, all within 2.3 Å of the cell's middle, and relaxed 7 ways through, of which 2 had their minima relaxed in DFT. The minima and tops given here were then relaxed in r²SCAN+rVV10, with every atom free and the cell fixed, by our own optimiser. A hop's images were roughly relaxed across it, each with a spring to its proposed place, and its saddle was then converged with no spring. A saddle's order was tested only in the guest's own vibrations. The atom was also dropped on any of the usual sites that those lacked in r²SCAN+rVV10 itself, and straight over the potential's best landing if that lay within the sheet and no other drop had reached it. The path is the lowest over all those hops, which may be joined through copies by symmetry. Hops that looked far lower than the highest weren't climbed. No path was tried on which the atom stays behind in place of one of the sheet's, or carries one away, so a lower route may exist.", "lab_check": "This kind missed its only measured barrier: r²SCAN+rVV10 gives 4.2 eV for H through flat graphene, four times the 1.0 eV that one lab infers for it (Sun et al., arXiv:1912.09220), perhaps of another process. H's binding to graphene is within 3% of a value inferred from its lifetime on graphite, and Si's bond in graphene's vacancy within 4% of its imaged length. Six of seven observed sites or moments are right. The exception is H on h-BN, which is seen on B in a thin film, and here rests unbonded. Nothing is checked for the chalcogenides, or for a barrier at a defect.", "known_errors": "The search can miss a lower path or minimum. Two random cases that were searched again, harder and from another seed, gave the same within 1 meV, which is too few to say how often. The cell's size is still untested for atoms. The other functionals are at the main one's lattice constant, so part of their spread is strain. In graphene and h-BN, RPBE gains about 0.8 eV for each Å by which the sheet's bonds lengthen in all, which can be most of a low barrier, and rev-vdW-DF2 a third of that. ", "definitions": "A minimum counts if the guest has pulled none of the sheet's atoms from its place, or else only where no other was found. A landing is the lowest such one that an atom dropped from that side relaxed into, which can lie within the sheet, or any lower one on the paths at over 0.5 Å from the middle on that side, if the way from there has the same top. A barrier is the path's top over that landing, so it leaves out the energy to get away again afterwards. The binding energy is the free atom's and the empty sheet's, less that of the deepest minimum that counts, which needn't lie on the path. A height is over the sheet's middle plane, as that lies about the atom. ", "empty_sheet": {"cell": "C72", "lattice_constant_A": 2.456, "faces_are_alike": true, "widest_straight_channel_radius_to_the_nuclei_A": 1.42, "buckling_A": 0.02, "cell_moment_muB": 0}, "free_atom_moment_muB": {"r²SCAN+rVV10": 1.0, "HSE06+D3(BJ)": 1.0, "rev-vdW-DF2": 1.0, "RPBE+D3(0)": 1.0}, "outcome": "In r²SCAN+rVV10 the top lies 12.8 eV over the free atom, so a landed atom leaves the sheet more easily than it passes, unless leaving has as high a barrier, which wasn't calculated.", "energies": {"barrier_from_above_eV": {"r²SCAN+rVV10": 13.69, "HSE06+D3(BJ)": 14.04, "rev-vdW-DF2": 13.03, "RPBE+D3(0)": 12.85}, "binding_energy_eV": {"r²SCAN+rVV10": 0.89, "HSE06+D3(BJ)": 0.68, "rev-vdW-DF2": 1.07, "RPBE+D3(0)": 0.99}, "top_over_the_free_atom_eV": {"r²SCAN+rVV10": 12.8, "HSE06+D3(BJ)": 13.36, "rev-vdW-DF2": 11.97, "RPBE+D3(0)": 11.86}, "deepest_minimum_over_half_a_molecule_of_Cl₂_eV": {"r²SCAN+rVV10": 0.4, "HSE06+D3(BJ)": 0.64, "rev-vdW-DF2": 0.35, "RPBE+D3(0)": 0.31}, "top_over_half_a_molecule_of_Cl₂_eV": {"r²SCAN+rVV10": 14.09, "HSE06+D3(BJ)": 14.67, "rev-vdW-DF2": 13.38, "RPBE+D3(0)": 13.15}}, "agreement": {"barrier_from_above": "The 4 functionals span 1.19 eV (9% of r²SCAN+rVV10's value), and agree on the sign.", "binding_energy": "The 4 functionals span 0.39 eV (44% of r²SCAN+rVV10's value), and agree on the sign.", "top_over_the_free_atom": "The 4 functionals span 1.50 eV (12% of r²SCAN+rVV10's value), and agree on the sign."}, "the_guest's_vibrations_per_cm": {"about": "Harmonic, and negative where imaginary. The sheet is held still, so the top's lowest, which is taken as the one along the path, can be real. Those under about 100, or 200 for H, are within the noise.", "at_the_landing_from_above": [-18, 13, 80], "at_the_top": [-78, 283, 557]}, "what_zero_point_energy_would_add_to_the_barrier_eV": 0.04, "rates": {"about": "Passages a second of an atom at the upper landing, by harmonic transition-state theory with no tunnelling: the prefactor times exp(−barrier/kT). The prefactor has only the guest's own vibrations and zero-point energy, with the sheet held still and soft or imaginary modes taken as at least 50 cm⁻¹, so it's rough, by a factor of ten or more. It leaves out getting away on the far side, and the atom's leaving, pairing or etching the sheet by easier ways.", "at_25_C": {"log10_of_the_prefactor_per_s": 10.4, "log10_of_the_rate_per_s": {"r²SCAN+rVV10": -221.0, "HSE06+D3(BJ)": -226.9, "rev-vdW-DF2": -209.8, "RPBE+D3(0)": -206.8}, "spread_in_decades": 20.1}, "at_400_C": {"log10_of_the_prefactor_per_s": 10.5, "log10_of_the_rate_per_s": {"r²SCAN+rVV10": -91.9, "HSE06+D3(BJ)": -94.6, "rev-vdW-DF2": -87.0, "RPBE+D3(0)": -85.7}, "spread_in_decades": 8.9}}, "landing_from_above": {"height_A": 2.89, "nearest_neighbours_A": {"C": [2.88]}, "moment_in_the_guest's_paw_sphere_muB": 0.33, "guest_bader_charge_e": -0.5, "largest_move_of_a_sheet_atom_A": 0.02, "cell_moment_muB": {"r²SCAN+rVV10": 0.75, "HSE06+D3(BJ)": 0.94, "rev-vdW-DF2": 0.65, "RPBE+D3(0)": 0.67}, "about_the_moments": "On the finer k-mesh r²SCAN+rVV10 gives the cell 0.47 μB, so these moments come partly from the coarser one."}, "top_of_the_path": {"height_A": -0.55, "nearest_neighbours_A": {"C": [1.65]}, "moment_in_the_guest's_paw_sphere_muB": 0.08, "guest_bader_charge_e": -0.1, "largest_move_of_a_sheet_atom_A": 2.75, "sheet_bonds_opened": ["C–C from 1.42 to 3.81 Å", "C–C from 1.42 to 3.62 Å"], "cell_moment_muB": {"r²SCAN+rVV10": 1.0, "HSE06+D3(BJ)": 1.0, "rev-vdW-DF2": 1.0, "RPBE+D3(0)": 1.0}, "energy_of_deforming_the_sheet_alone_eV": 14.86}, "path": {"about": "From above to below, in r²SCAN+rVV10 on the quicker settings and the coarser mesh. Energies count from the landing from above, and the images' include the smearing's entropy. Images are only roughly relaxed, on springs, and can lie a few per cent over a saddle. Of two humps in a hop that mirror each other only one was climbed.", "steps": [{"minimum_eV": 0.0, "height_A": 2.89, "nearest_neighbours_A": {"C": [2.88]}}, {"hop": "climbed", "top_eV": 13.46, "images_height_A": [2.89, 2.95, 2.97, 2.96, 2.85, 2.65, 2.36, 1.92, 1.65, 1.43, 0.78, 0.3, -0.12, -0.55, -1.21, -1.58, -1.39, -1.94, -2.21, -2.57, -2.81, -2.9], "images_eV": [0.0, 0.03, 0.06, 0.05, 0.02, 0.07, 0.56, 2.93, 7.86, 10.29, 11.58, 12.22, 12.88, 13.47, 13.1, 11.73, 8.28, 3.29, 0.97, 0.15, 0.01, 0.0], "images_cell_moment_muB": [0.8, 0.8, 0.7, 0.7, 0.7, 0.8, 0.9, 1.0, 1.0, 1.0, 1.0, 1.0, 1.0, 1.0, 1.0, 1.0, 1.0, 1.0, 1.0, 0.9, 0.8, 0.8]}, {"minimum_eV": 0.0, "height_A": -2.89, "nearest_neighbours_A": {"C": [2.88]}}], "higher_paths_tops_eV": [14.87]}, "structures": {"about": "Cartesian positions in Å, from r²SCAN+rVV10, of the guest and then of 24 of the sheet's atoms about its way.", "cell": [[14.737, 0.0, 0.0], [-7.368, 12.762, 0.0], [0.0, 0.0, 14.0]], "empty": ["C 0.00 1.42 0.00", "C 1.23 0.71 0.01", "C -1.23 3.55 0.00", "C 0.00 2.84 0.00", "C 2.46 -2.84 0.00", "C 1.23 -0.71 0.01", "C 2.46 -1.42 0.01", "C 2.46 1.42 0.01", "C 3.68 -0.71 0.01", "C -3.68 -3.55 0.00", "C -4.91 -1.42 0.00", "C -3.68 0.71 0.00", "C -1.23 -4.96 0.00", "C -2.46 -2.84 0.00", "C -1.23 -3.55 0.00", "C -3.68 -0.71 0.00", "C -2.46 -1.42 0.00", "C -2.46 1.42 0.00", "C -1.23 0.71 0.00", "C -2.46 2.84 -0.01", "C 0.00 -2.84 0.01", "C 1.23 -3.55 0.00", "C -1.23 -0.71 0.00", "C 0.00 -1.42 0.01"], "landing_from_above": ["Cl -1.06 -0.63 2.89", "C 0.00 1.42 -0.01", "C 1.23 0.71 0.00", "C -1.23 3.54 0.00", "C 0.00 2.83 0.00", "C 2.46 -2.84 0.00", "C 1.23 -0.71 -0.01", "C 2.46 -1.42 0.00", "C 2.45 1.42 0.00", "C 3.68 -0.71 0.00", "C -3.68 -3.54 0.00", "C -4.91 -1.42 0.00", "C -3.68 0.71 0.00", "C -1.23 -4.96 0.00", "C -2.46 -2.83 0.00", "C -1.23 -3.54 0.00", "C -3.68 -0.71 0.00", "C -2.46 -1.42 0.00", "C -2.45 1.42 0.00", "C -1.23 0.71 0.00", "C -2.46 2.83 0.00", "C 0.00 -2.83 -0.01", "C 1.23 -3.54 0.00", "C -1.23 -0.71 0.01", "C 0.00 -1.42 -0.01"], "top_of_the_path": ["Cl -1.35 -1.44 -1.07", "C 0.09 1.57 -0.63", "C 1.32 0.84 -0.57", "C -1.24 3.55 -0.16", "C 0.01 2.87 -0.09", "C 2.38 -2.81 -0.37", "C 1.44 -0.47 -1.20", "C 2.45 -1.39 -0.64", "C 2.47 1.43 -0.03", "C 3.66 -0.72 -0.26", "C -3.77 -3.62 0.68", "C -4.94 -1.47 0.20", "C -3.62 0.63 -0.48", "C -1.26 -5.05 0.54", "C -2.55 -2.96 0.51", "C -1.27 -3.65 0.48", "C -3.71 -0.81 -0.13", "C -2.62 -1.70 -0.06", "C -2.42 1.43 -0.80", "C -1.07 1.08 -1.35", "C -2.45 2.81 -0.40", "C -0.08 -3.01 0.19", "C 1.15 -3.56 -0.10", "C -0.44 0.38 -2.39", "C 0.54 -0.41 -2.26"]}, "run_times": ["r²SCAN+rVV10 relaxations of the perfect sheet's unit in VASP, at eight lattice constants (2 atoms): 292 s on 8 vCPUs (AMD EPYC).", "r²SCAN+rVV10 relaxation in VASP, with any trials of other spin states, 8 runs (72 to 73 atoms): 331 to 18,047 s each on 16 vCPUs (AMD EPYC, Intel Xeon).", "a search for resting places and paths, by the learned potential PET-MAD-S 1.6 (73 atoms): 1,092 s on 8 vCPUs (AMD EPYC).", "r²SCAN+rVV10 relaxation of one image across its path, in VASP, 46 runs (73 atoms): 831 to 9,577 s each on 16 vCPUs (AMD EPYC, Intel Xeon).", "r²SCAN+rVV10 search for a saddle in VASP, with the guest's vibrations and any trials of other spin states there, 2 runs (73 atoms): 7,725 to 11,329 s each on 16 vCPUs (AMD EPYC).", "single points in VASP, with any trials of other spin states, by r²SCAN+rVV10, rev-vdW-DF2, RPBE+D3(0), 3 runs (72 to 73 atoms): 2,871 to 14,747 s each on 16 vCPUs (Intel Xeon).", "single points in VASP, with any trials of other spin states, by r²SCAN+rVV10, HSE06+D3(BJ), 3 runs (72 to 73 atoms): 2,359 to 9,791 s each on 32 vCPUs (AMD EPYC).", "single points in VASP, with any trials of other spin states, by r²SCAN+rVV10 (72 atoms): 4,279 s on 16 vCPUs (Intel Xeon).", "the guest's vibrations by finite differences, in r²SCAN+rVV10, in VASP (73 atoms): 1,874 s on 16 vCPUs (AMD EPYC).", "single points in VASP, with any trials of other spin states, by r²SCAN+rVV10, rev-vdW-DF2, RPBE+D3(0), 2 runs (1 to 2 atoms): 192 to 544 s each on 8 vCPUs (AMD EPYC).", "single points in VASP, with any trials of other spin states, by r²SCAN+rVV10, HSE06+D3(BJ), 2 runs (1 to 2 atoms): 138 to 360 s each on 8 vCPUs (AMD EPYC, Intel Xeon).", "single points in VASP, with any trials of other spin states, by r²SCAN+rVV10 (1 atoms): 139 s on 8 vCPUs (AMD EPYC).", "r²SCAN+rVV10 relaxation in VASP, with any trials of other spin states (2 atoms): 203 s on 8 vCPUs (Intel Xeon)."]}